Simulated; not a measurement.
{"formula": "KMnAlF6", "space_group": "Pnma", "property": "Bader charges", "method": {"name": "r²SCAN+U (U = 1.7 eV on Mn), with Bader's analysis of the density", "program": "our DFT code", "known_error": "In our tests on over 100 crystals, our DFT code's and VASP's mean charges of an element differed by 0.01 e in the median, and by about 0.3 e at most, in perchlorates, where our DFT code's match a calculation with all the electrons."}, "notes": ["Sites are numbered by element in the order of the structure's list, and are given only where an element's atoms differ by 0.05 e or more.", "A Bader charge is not an oxidation state: in a salt it's usually smaller, and in an alloy it also counts how the atoms share the space.", "Our own script averages the atoms' charges, and gives any maximum of the density on a bond between two like atoms of a non-metal or metalloid to those atoms.", "The remaining notes are on the crystal's structure and ground state.", "In our tests on five chlorides and bromides, the gap in r²SCAN with a U was up to 1.5 eV too narrow. We have tested no fluoride, whose gap may be several eV too narrow.", "r²SCAN+U can choose the wrong magnetic order, or give one to a crystal that really has none."], "values": {"mean_charges_e": {"K": 0.92, "Mn": 1.66, "Al": 2.64, "F": -0.87}, "charges_of_unlike_sites_e": {"F1": -0.82, "F2": -0.9, "F3": -0.88, "F4": -0.87}, "mean_basin_volumes_Å3": {"K": 20.9, "Mn": 9.8, "Al": 3.0, "F": 14.4}}, "structure": {"cell": {"a": 7.043, "b": 7.047, "c": 9.719}, "sites": [["K", "4c", -0.0257, 0.25, 0.3798], ["Mn", "4c", 0.3079, 0.25, 0.7648], ["Al", "4a", 0, 0, 0], ["F", "4c", 0.0714, 0.25, 0.6459], ["F", "4c", 0.4359, 0.25, 0.4998], ["F", "8d", 0.1039, 0.0198, 0.1684], ["F", "8d", 0.2268, 0.0531, 0.9246]], "relaxed_in": "r²SCAN+U (U = 1.7 eV on Mn)", "starting_structure": "a guess, made by putting other elements into another crystal's structure, and relaxing or resizing it with learned potentials"}, "ground_state": {"method": "r²SCAN+U", "program": "our DFT code", "energy_above_hull_meV_per_atom": 0, "magnetic_order": "antiferromagnetic"}, "run_times": {"this_property": ["Our DFT code, r²SCAN+U single point with Bader charges (36 atoms, 90 k-points, spin-polarised): 2.1 min on 16 vCPUs (Intel Xeon)."]}}